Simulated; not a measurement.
{"material": "amorphous Zr₀.₈Y₀.₂O₁.₉ on Ge", "family": "amorphous insulators on silicon, germanium and other cubic channels", "design": {"channel": "Ge", "host": "Zr", "guest": "Y", "share": 0.2, "nitrogen": 0}, "what": "one cell of amorphous Zr₀.₈Y₀.₂O₁.₉", "formula": "Y6Zr24O57", "method": "Quenched from the melt with the learned potential PET-MAD, which also gave the vibrations, and relaxed with its cell in r²SCAN (our DFT code). The gap with vibrations is from one snapshot, so its difference from the gap at rest is noisy. A gap is at Γ. It passes over one filled level for every 20 anions, and up to as many empty ones that are spread over fewer than ten atoms. The optical permittivity is from r²SCAN in VASP.", "check_against_measurements": {"summary": "This method failed its check, against internal photoemission from one group on 12 channels and photoemission from seven groups on silicon. Between channels, a change in the insulator's conduction edge over the channel's valence edge was 0.68 eV off (root mean square), where 0.5 was allowed and predicting no change gives 0.70. A change of insulator was 0.69 eV off for electrons, against 0.64, and 0.87 for holes, against 0.92. Without silica, both were about twice as far off as predicting no change. Against internal photoemission, the conduction edges of insulators other than silica lay 0.5 eV too low on silicon, on average, and 0.5 eV too high on germanium. Barriers for holes were 0.7 eV too high on average, and Al₂O₃'s and HfO₂'s on silicon 0.9 to 2.3 eV too high. Nine of the alloy channels weren't compared, SiGe among them. The channel's gap, which the barrier for electrons subtracts, is unchecked, as are the density, the permittivity and the bonds.", "properties": {}}, "caveats": ["By our own rule, a cell is partly crystallised if its cations' strongest Bragg peak is over half a perfect crystal's. Glassy ones have 0.15 to 0.4 of it, and some lie between.", "The hybrid's gaps of these glasses can miss those of real films by about 2 eV either way. Silica's is 9.9 eV against a measured 8.9 (Afanas'ev and Stesmans, 2000)."], "quench_ps": 14.4, "partly_crystallised": false, "density_g_cm3": 5.441, "optical_permittivity_zz": 4.531, "gap_ev": {"r2scan": 4.178, "hse06": 5.247, "dielectric_dependent_pbe0": 5.737, "dielectric_dependent_pbe0_with_vibrations": 5.457}, "cations": {"Y": {"anions_around": 6.833, "median_bond_angstrom": 2.287}, "Zr": {"anions_around": 6.625, "median_bond_angstrom": 2.136}}, "largest_force_left_ev_angstrom": 0.039, "structure_from_learned_potential": {"lattice_angstrom": [[10.453, 0.0, 0.0], [0.0, 10.453, 0.0], [0.0, 0.0, 10.453]], "sites_fractional": [["Zr", 0.3005, 0.8473, 0.5138], ["O", 0.9206, 0.0815, 0.3473], ["Zr", 0.6928, 0.0398, 0.0302], ["Zr", 0.5699, 0.2865, 0.2236], ["O", 0.5032, 0.4159, 0.8819], ["Y", 0.3761, 0.0384, 0.2804], ["Zr", 0.7609, 0.1535, 0.4308], ["O", 0.0906, 0.2673, 0.0764], ["O", 0.0287, 0.7811, 0.209], ["Y", 0.4659, 0.5752, 0.3536], ["Zr", 0.9696, 0.1903, 0.9466], ["O", 0.5992, 0.8606, 0.0009], ["Zr", 0.2476, 0.6386, 0.8237], ["O", 0.7515, 0.2449, 0.2589], ["O", 0.3625, 0.2054, 0.705], ["O", 0.594, 0.2125, 0.0291], ["O", 0.6795, 0.6447, 0.1146], ["O", 0.2573, 0.5672, 0.0069], ["O", 0.4913, 0.8658, 0.3804], ["Zr", 0.5005, 0.2139, 0.8479], ["O", 0.0278, 0.6495, 0.7894], ["Y", 0.4286, 0.2526, 0.5197], ["O", 0.6922, 0.8323, 0.7209], ["O", 0.7103, 0.9887, 0.5335], ["O", 0.8333, 0.7112, 0.5272], ["Zr", 0.6091, 0.4844, 0.7268], ["Zr", 0.5308, 0.5772, 0.01], ["O", 0.1881, 0.8236, 0.9037], ["O", 0.0234, 0.5406, 0.5279], ["O", 0.2663, 0.4704, 0.7451], ["O", 0.4631, 0.8373, 0.6265], ["Zr", 0.1597, 0.4455, 0.4328], ["O", 0.6304, 0.0575, 0.8289], ["O", 0.83, 0.3333, 0.4833], ["Zr", 0.5278, 0.863, 0.8187], ["Zr", 0.0192, 0.7309, 0.5959], ["O", 0.8068, 0.4668, 0.6902], ["Zr", 0.5901, 0.8216, 0.2041], ["O", 0.1138, 0.123, 0.833], ["O", 0.0213, 0.3694, 0.8183], ["O", 0.3776, 0.2414, 0.2494], ["O", 0.3475, 0.4372, 0.47], ["O", 0.8795, 0.5244, 0.293], ["O", 0.694, 0.5685, 0.881], ["O", 0.4787, 0.4476, 0.1491], ["Zr", 0.6362, 0.8063, 0.5275], ["Y", 0.2703, 0.3706, 0.1127], ["O", 0.5763, 0.0196, 0.1884], ["Zr", 0.9913, 0.8295, 0.8979], ["O", 0.1882, 0.5096, 0.2543], ["O", 0.3976, 0.0012, 0.8479], ["O", 0.4454, 0.6936, 0.1629], ["O", 0.0993, 0.894, 0.5048], ["O", 0.3203, 0.226, 0.9484], ["O", 0.2867, 0.7162, 0.3788], ["O", 0.7929, 0.8747, 0.1895], ["Zr", 0.2113, 0.2917, 0.7773], ["O", 0.1481, 0.031, 0.2823], ["O", 0.2211, 0.7255, 0.6424], ["Y", 0.2306, 0.7153, 0.1675], ["O", 0.5845, 0.3013, 0.6727], ["O", 0.8404, 0.1969, 0.7929], ["O", 0.5672, 0.1676, 0.3977], ["Zr", 0.8857, 0.5171, 0.8816], ["O", 0.8727, 0.3891, 0.0178], ["O", 0.3122, 0.9282, 0.1148], ["O", 0.2978, 0.059, 0.4826], ["O", 0.9187, 0.675, 0.0018], ["Zr", 0.8534, 0.684, 0.1857], ["Zr", 0.981, 0.9723, 0.1996], ["O", 0.6685, 0.6978, 0.3511], ["O", 0.955, 0.878, 0.7148], ["Zr", 0.9293, 0.3039, 0.652], ["Zr", 0.7726, 0.5284, 0.459], ["Zr", 0.247, 0.0165, 0.9597], ["O", 0.5942, 0.597, 0.5671], ["Y", 0.9349, 0.3252, 0.215], ["O", 0.6154, 0.4316, 0.3687], ["O", 0.9164, 0.1184, 0.5806], ["O", 0.8657, 0.1199, 0.0963], ["O", 0.123, 0.2725, 0.5954], ["Zr", 0.0954, 0.0972, 0.4592], ["O", 0.446, 0.6816, 0.8541], ["O", 0.0549, 0.9864, 0.0219], ["O", 0.8414, 0.9594, 0.9098], ["Zr", 0.8021, 0.0062, 0.7181], ["O", 0.0906, 0.2832, 0.3585]]}, "structure_after_r2scan": {"lattice_angstrom": [[10.102, -0.047, -0.197], [-0.047, 9.848, 0.029], [-0.197, 0.029, 11.155]], "sites_fractional": [["Zr", 0.2848, 0.845, 0.5194], ["O", 0.9002, 0.0469, 0.3567], ["Zr", 0.7023, 0.0171, 0.0304], ["Zr", 0.571, 0.2719, 0.2055], ["O", 0.5385, 0.4238, 0.8892], ["Y", 0.3758, 0.039, 0.3047], ["Zr", 0.7515, 0.1568, 0.4275], ["O", 0.1143, 0.2281, 0.0692], ["O", 0.0329, 0.7695, 0.2339], ["Y", 0.4443, 0.5919, 0.3712], ["Zr", 0.9619, 0.1918, 0.9386], ["O", 0.5833, 0.8325, 0.0008], ["Zr", 0.2594, 0.6203, 0.8041], ["O", 0.7593, 0.2573, 0.2657], ["O", 0.3739, 0.1688, 0.7135], ["O", 0.6197, 0.2018, 0.0284], ["O", 0.6812, 0.6289, 0.1326], ["O", 0.2941, 0.5696, 0.9848], ["O", 0.4504, 0.8433, 0.4029], ["Zr", 0.5112, 0.2227, 0.8528], ["O", 0.0373, 0.6564, 0.7873], ["Y", 0.4246, 0.2613, 0.5424], ["O", 0.679, 0.8305, 0.7226], ["O", 0.6778, 0.0099, 0.5465], ["O", 0.8147, 0.717, 0.5335], ["Zr", 0.6132, 0.5174, 0.7364], ["Zr", 0.537, 0.5856, 0.0049], ["O", 0.23, 0.8131, 0.9004], ["O", 0.0071, 0.524, 0.5377], ["O", 0.2942, 0.4451, 0.7264], ["O", 0.4421, 0.8666, 0.6401], ["Zr", 0.1358, 0.4888, 0.3956], ["O", 0.6362, 0.0515, 0.8326], ["O", 0.7839, 0.3457, 0.5045], ["Zr", 0.5068, 0.8772, 0.8176], ["Zr", 0.0031, 0.7285, 0.6044], ["O", 0.8137, 0.4859, 0.7123], ["Zr", 0.5844, 0.8096, 0.202], ["O", 0.1174, 0.0894, 0.8624], ["O", 0.0387, 0.3684, 0.8197], ["O", 0.3721, 0.1927, 0.1653], ["O", 0.3172, 0.4101, 0.4262], ["O", 0.89, 0.5257, 0.2945], ["O", 0.7165, 0.5964, 0.8949], ["O", 0.49, 0.4294, 0.1202], ["Zr", 0.6179, 0.8108, 0.5397], ["Y", 0.2754, 0.3835, 0.0938], ["O", 0.5978, 0.0159, 0.2014], ["Zr", 0.0369, 0.8584, 0.8846], ["O", 0.1397, 0.4956, 0.2107], ["O", 0.414, 0.0263, 0.9116], ["O", 0.4289, 0.6761, 0.1808], ["O", 0.0832, 0.8904, 0.509], ["O", 0.3253, 0.2615, 0.932], ["O", 0.2397, 0.6733, 0.4116], ["O", 0.7995, 0.8617, 0.1546], ["Zr", 0.2139, 0.2623, 0.7711], ["O", 0.1465, 0.0486, 0.2911], ["O", 0.2152, 0.7218, 0.6474], ["Y", 0.2187, 0.7343, 0.1135], ["O", 0.5753, 0.3236, 0.6856], ["O", 0.8451, 0.2104, 0.7779], ["O", 0.5391, 0.1821, 0.3859], ["Zr", 0.9027, 0.5286, 0.8794], ["O", 0.8983, 0.3942, 0.0163], ["O", 0.3383, 0.9201, 0.1419], ["O", 0.2891, 0.0654, 0.4884], ["O", 0.9757, 0.6862, 0.0006], ["Zr", 0.8771, 0.6668, 0.1558], ["Zr", 0.9845, 0.9666, 0.2086], ["O", 0.6555, 0.7197, 0.3582], ["O", 0.9555, 0.8915, 0.714], ["Zr", 0.9297, 0.3285, 0.6392], ["Zr", 0.7592, 0.5375, 0.4284], ["Zr", 0.2676, 0.0653, 0.0232], ["O", 0.5667, 0.6003, 0.5634], ["Y", 0.9536, 0.3167, 0.2006], ["O", 0.6015, 0.4488, 0.3468], ["O", 0.8998, 0.1296, 0.5708], ["O", 0.8802, 0.1193, 0.1002], ["O", 0.1186, 0.2451, 0.6079], ["Zr", 0.0804, 0.1033, 0.4627], ["O", 0.4657, 0.6665, 0.8206], ["O", 0.0945, 0.9378, 0.0549], ["O", 0.8673, 0.9886, 0.9087], ["Zr", 0.7959, 0.016, 0.7141], ["O", 0.0503, 0.2944, 0.3809]]}, "run_times": ["r²SCAN and HSE06 on the channel's crystal in our DFT code (8 atoms): 44 s on 16 vCPUs (Intel Xeon).", "melt, quench and vibrations of the glass with PET-MAD, 6 runs (87 atoms): 726 to 2,023 s each on 4 vCPUs (AMD EPYC, Intel Xeon).", "r²SCAN relaxation of the glass in our DFT code, 6 runs (87 atoms): 100 to 357 s each on 16 vCPUs (AMD EPYC, Intel Xeon).", "levels of the glass in our DFT code, once with HSE06 and twice with dielectric-dependent PBE0, 6 runs (87 atoms): 132 to 382 s each on 16 vCPUs (AMD EPYC).", "melt and quench of the insulator on the channel with PET-MAD, 10 runs (220 atoms): 505 to 1,311 s each on 16 vCPUs (AMD EPYC, Intel Xeon).", "r²SCAN relaxation of the stack in our DFT code, 10 runs (220 atoms): 168 to 825 s each on 16 vCPUs (AMD EPYC, Intel Xeon)."]}